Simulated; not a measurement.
{"formula": "GaAl4Sb5", "space_group": "Imm2", "property": "band gap's change with temperature", "method": {"name": "the non-adiabatic theory of Allen, Heine and Cardona, with r²SCAN's electrons and harmonic phonons from displaced atoms in a supercell, and a learned potential's thermal expansion", "program": "VASP 6.6.1, with our DFT code for the Born charges, the electronic permittivity and the expansion's effect on the gap; UPET 0.3.1 for the learned potentials; phonopy 4.13.0 to test the phonons; and our own scripts for the force constants, the longest polar waves, Fröhlich's estimate and the expansion", "known_error": "In our tests on tetrahedral group IV, III–V and II–VI semiconductors, 12 slopes near 300 K were typically 12% off measurement, mostly too gentle, and 15 zero-point shifts 40% off (most against the values in Miglio et al., arXiv:2011.12765), mostly too large in size, but other crystals may err far more: in LiH the method missed nearly all of the gap's measured fall from 0 to 300 K."}, "notes": ["Each shift, and each change of the cell, is from the static crystal, whose atoms are at rest. A band edge's shift is positive upward in energy. The edges' wave vectors are the ground state's, and a real or warm crystal may order its valleys otherwise. Excitons, spin–orbit coupling and the phonons' anharmonicity are left out.", "The thermal expansion is by the quasi-harmonic approximation to first order, in the learned potential PET-OMAD, on a structure that the potential relaxed and DFT didn't. Its strains are put on the cell that is given, and DFT gives their effect on the gap.", "Such potentials' expansions are typically 10 to 20% off measurement, and sometimes far more, and they often err on which axis expands more.", "The phonons were calculated in one supercell, of 80 atoms and with one wave vector for its electrons, and interpolated to a mesh of 18×18×18, with a correction for longer polar waves.", "With Sb, spin–orbit coupling can change an edge and its shift.", "The vibrations are calculated without rVV10, in the cell that was relaxed with it.", "Fröhlich's binding, αħω, is what the field of the polar phonons alone would give a carrier at its band edge, and is only for comparison. Its mass is the square of the mean of √m over directions and over the edge's bands, a polar phonon's energy from the edge.", "A band edge's k is in the reciprocal vectors of the cell that is given.", "The gap at 300 K is the ground state's gap without spin–orbit coupling plus the shift, so it has that gap's error.", "The remaining notes are on the crystal's structure and ground state.", "The gap in r²SCAN+rVV10 is typically 20 to 30% too narrow, by our tests.", "With spin–orbit coupling a gap in r²SCAN+rVV10 is usually too narrow, so it needn't be nearer the real one than the gap without."], "caution": "Some of these results are doubtful; see the notes after them.", "values": {"slope_at_300_K_meV_per_K": -0.35, "zero_point_shift_meV": -51, "shift_at_300_K_meV": -125, "change_from_0_to_300_K_meV": -74, "band_gap_at_300_K_in_r²SCAN+rVV10_eV": 1.15, "by_vibrations_at_a_fixed_lattice": {"slope_at_300_K_meV_per_K": -0.35, "zero_point_shift_meV": -42, "shift_at_300_K_meV": -122}, "by_thermal_expansion": {"slope_at_300_K_meV_per_K": 0.0, "zero_point_shift_meV": -8, "shift_at_300_K_meV": -3}, "valence_edge_at_a_fixed_lattice": {"at": "Γ", "slope_at_300_K_meV_per_K": 0.17, "zero_point_shift_meV": 22, "shift_at_300_K_meV": 59}, "conduction_edge_at_a_fixed_lattice": {"at": "a point near k = (0, 0, 0.4)", "slope_at_300_K_meV_per_K": -0.18, "zero_point_shift_meV": -21, "shift_at_300_K_meV": -63}, "frohlich_coupling": {"hole": 0.11, "electron": 0.079}, "frohlich_binding_meV": {"hole": 4, "electron": 3}, "frohlich_mass_m_e": {"hole": 0.39, "electron": 0.19}, "mean_electronic_permittivity": 10.9, "mean_static_permittivity": 12.2, "mean_polar_phonon_meV": 37, "mean_phonon_meV": 24, "rms_displacement_along_one_axis_pm": {"Al": {"0 K": 5.4, "300 K": 10.6}, "Ga": {"0 K": 4.5, "300 K": 10.7}, "Sb": {"0 K": 3.9, "300 K": 9.9}}, "volume_change_in_a_learned_potential_percent": {"0 K": 0.29, "300 K": 0.07}, "axes_change_at_300_K_in_a_learned_potential_percent": {"a": 0.0, "b": 0.0, "c": 0.07}}, "measured": ["Measured on Al0.8Ga0.2Sb (alloy, F-43m): band gap 1.49 eV (300 K, cast ingot, p-type 8.6e17 to 2.8e18 cm-3, optical)."], "structure": {"cell": {"a": 4.35, "b": 21.729, "c": 6.142}, "sites": [["Ga", "2a", 0, 0, 0], ["Al", "4d", 0, 0.1996, 0.0005], ["Al", "4d", 0, 0.4004, 0.0001], ["Sb", "2b", 0, 0.5, 0.7476], ["Sb", "4d", 0, 0.0994, 0.7503], ["Sb", "4d", 0, 0.2999, 0.7506]], "relaxed_in": "r²SCAN+rVV10", "starting_structure": "a calculated one from the Materials Project"}, "ground_state": {"method": "r²SCAN+rVV10", "program": "our DFT code", "energy_above_hull_meV_per_atom": 1, "band_gap_eV": 1.28, "band_gap_with_spin_orbit_eV": 1.06, "magnetic_order": "none"}, "notes_on_the_results": {"notes": ["A second learned potential, PET-MAD, gives its own expansion, likewise of a structure that it relaxed, which moves the gap by −9 meV at 0 K and −10 meV at 300 K, with a slope of −0.020 meV/K.", "Halving that mesh moves the shifts at 0 and 300 K by 2 and 2 meV, and the slope by 0.01 meV/K.", "Another valley lies close to the conduction edge, and may shift differently.", "The conduction edge's shift was taken 0.05 Å⁻¹ from it, at the nearest point that the sums' meshes hold, which makes it less sure.", "In VASP's runs for the vibrations, the gap between the wave vectors of the ground state's edges is 1.29 eV before any shift."]}, "run_times": {"this_property": ["Our DFT code, r²SCAN single point (10 atoms, 64 k-points): 8 s on 4 vCPUs (AMD EPYC).", "Our DFT code, r²SCAN DFPT permittivity and Born charges with their ground state (10 atoms, 64 k-points, 432-point k-mesh for the density and further k-points of its own for the field's response): 61 s on 16 vCPUs (Intel Xeon).", "The learned potential PET-OMAD, relaxation, and quasi-harmonic phonons in supercells (10-atom unit cell): 64 s on 4 vCPUs (AMD EPYC).", "Our DFT code, r²SCAN+rVV10 single point, 7 runs (10 atoms, 200 k-points): 15 to 19 s each on 4 vCPUs (AMD EPYC), summing to 2.0 min.", "Our DFT code, r²SCAN+rVV10 single point with band energies, 7 runs (10 atoms, 36 k-points, bands at 34 k-points): 13 to 16 s each on 4 vCPUs (AMD EPYC), summing to 1.7 min.", "The learned potential PET-MAD, relaxation, and quasi-harmonic phonons in supercells (10-atom unit cell): 93 s on 4 vCPUs (Intel Xeon).", "Our DFT code, r²SCAN+rVV10 single point with band energies, 3 runs (10 atoms, 36 k-points): from 9 s (bands at 18 k-points) to 11 s (bands at 27 k-points) on 4 vCPUs (AMD EPYC), summing to 30 s."]}}